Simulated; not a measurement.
{"formula": "Pb2MnPuO6", "space_group": "C2/m", "property": "relaxed structure and formation energy", "method": {"name": "r²SCAN+U (U = 1.7 eV on Mn and 1 eV on Pu)", "program": "dft", "known_error": "On 18 oxides and halides of Np and Pu in our tests, each left out of the fit of its elements' energies, it missed measured formation enthalpies by 0.04 eV per atom on average, but, partly against estimated enthalpies, it put some halides 0.05 to 0.27 too low."}, "notes": ["A learned potential took the relaxation's first steps, and DFT finished it. No distortion of lower symmetry was looked for, except any that an order of spins or orbitals brings, so the crystal may be unstable against one.", "The values with spin–orbit coupling rest on a further run, with no atom moved and the spins started along c. All the others leave it out. Without spin–orbit coupling, the formation energy of a compound of Pb or Bi is probably too low.", "The hull is built from a list of measured and predicted phases of these elements, in the same method. Most of those were relaxed by a learned potential and then loosely by DFT, which in a few left the potential's cell as it was.", "The energies of the metals with a U, and of O₂, F₂ and Cl₂, each have a shift that is fitted to measured formation enthalpies.", "The density takes Pu's mass number as 244.", "A label such as O1 counts that element's sites, in the structure's order.", "The formation energy is relative to fcc Pb, Mn's fitted energy, Pu's fitted energy and O₂'s fitted energy.", "Our list of phases has no other structure of this formula, so none was compared.", "The moments on plutonium are the spins alone, without the orbital moment, which opposes the spin and is usually as large or larger. The real moments on plutonium, and their order, may be quite different, or they may vanish.", "Plutonium has no stable isotope, so this crystal is radioactive.", "Its gap is called direct or indirect in the zone of the magnetic cell, which is twice as large as the crystal's primitive cell and folds its bands.", "The formation energy isn't corrected for spin–orbit coupling.", "In our tests on oxides, the gap in r²SCAN with a U missed measured ones by 0.5 eV on average, and was about as often too wide as too narrow.", "r²SCAN+U can choose the wrong magnetic order, or give one to a crystal that really has none."], "caution": "Some of these results are doubtful; see the notes after them.", "values": {"formation_energy_eV_per_atom": -2.075, "energy_above_hull_meV_per_atom": 123, "band_gap_eV": 1.61, "gap_is_direct": false, "least_direct_gap_eV": 1.69, "density_g_per_cm3": 9.4, "volume_Å3_per_atom": 14.29, "magnetic_order": "antiferromagnetic", "kind_of_order_is_decided_in_this_method": true, "net_moment_μB_per_formula_unit": 0.0, "band_gap_with_spin_orbit_eV": 1.61, "dimensions_of_bonding": 3, "is_polar": false, "nearest_neighbours_Å": {"Pu–O": 1.91, "Mn–O": 1.94, "Pb–O": 2.44}, "neighbours": {"Pb": "7 O (4 at 2.44 to 2.53 and 3 at 2.87 to 2.96 Å) [3 more O at 3.18 to 3.19 Å]", "Mn": "6 O (4 at 1.94 and 2 at 2.32 Å) [MnO₆ octahedron, uneven bonds, angles 87 to 93°]", "Pu": "6 O (2 at 1.91 and 4 at 2.33 Å, the nearest two 180° apart) [PuO₆ octahedron, uneven bonds, angles 81 to 99°]", "O1": "1 Pu at 1.91 Å, 1 Mn at 2.32 Å and 3 Pb (1 at 2.87 and 2 at 2.96 Å)", "O2": "1 Mn at 1.94 Å, 1 Pu at 2.33 Å and 2 Pb at 2.44 and 2.53 Å"}, "shortest_distances_of_other_pairs_Å": {"Pb–Mn": 3.38, "Pb–Pu": 3.5, "Pb–Pb": 3.78}, "lowest_mixture_of_other_formulas": [{"formula": "PbMnO3", "space_group": "R-3", "share_of_atoms": 0.5, "formation_energy_eV_per_atom": -1.699, "structure_is_from": "Alexandria"}, {"formula": "PuO2", "space_group": "Fm-3m", "share_of_atoms": 0.3, "formation_energy_eV_per_atom": -3.613, "structure_is_from": "the Materials Project"}, {"formula": "PbO", "space_group": "P4/nmm", "share_of_atoms": 0.2, "formation_energy_eV_per_atom": -1.322, "structure_is_from": "the Materials Project"}], "energy_above_that_mixture_meV_per_atom": 123}, "structure": {"cell": {"a": 9.898, "b": 5.718, "c": 6.05, "beta": 123.42}, "sites": [["Pb", "4i", 0.2624, 0, 0.8071], ["Mn", "2a", 0, 0, 0], ["Pu", "2d", 0, 0.5, 0.5], ["O", "4i", 0.2718, 0, 0.3415], ["O", "8j", 0.0553, 0.2367, 0.8331]], "relaxed_in": "r²SCAN+U (U = 1.7 eV on Mn and 1 eV on Pu)", "before_relaxation": {"source": "a calculated one from the Alexandria database", "space_group": "C2/m", "cell": {"a": 10.151, "b": 5.919, "c": 6.05, "beta": 125.73}, "sites": [["Pb", "4i", 0.2527, 0, 0.7908], ["Mn", "2a", 0, 0, 0], ["Pu", "2d", 0, 0.5, 0.5], ["O", "4i", 0.2657, 0, 0.3436], ["O", "8j", 0.0538, 0.2489, 0.803]]}}, "notes_on_the_results": {"notes": ["Through its 7 O, Pb shares edges with 4 Pb, 3 Mn and 3 Pu, and corners with 2 Pb, 1 Mn and 1 Pu. Through its 6 O, Mn shares edges with 6 Pb, and corners with 2 Pb and 6 Pu. Through its 6 O, Pu shares edges with 6 Pb, and corners with 2 Pb and 6 Mn.", "Occupations of the d and f shells' natural orbitals, out of 1 for each spin, with U = 1.7 eV on Mn and 1 eV on Pu: Mn, majority 1.00 × 2, 0.99, 0.96, 0.47 and minority 0.26, 0.12, 0.10, 0.07 × 2; Pu, majority 0.99 × 3, 0.63, 0.25, 0.23, 0.10 and minority 0.31, 0.16, 0.15, 0.07, 0.05, 0.03, 0.01. These 5f orbitals are found without spin–orbit coupling, which would mix them, so the real states are combinations of them.", "The electrons with a U may settle in several states, and this is the lowest that a search found in this cell. The orbitals with a U have less symmetry than the starting structure, and the atoms were free to follow."]}, "run_times": {"relaxation_and_ground_state": ["The learned potential PET-OMat, first guess at the structure, which DFT may not use (10 atoms): 7 s on 4 vCPUs (Intel Xeon).", "r²SCAN+U single point, 15 runs (spin-polarised): from 37 s (10 atoms, 4×4×4 k-mesh) to 9.0 min (20 atoms, 24 k-points, light settings) on 4 vCPUs (Intel Xeon), summing to 34 min.", "r²SCAN+U single point, 4 runs (spin-polarised): from 40 s (10 atoms, 294 k-points) to 6.7 min (20 atoms, 150 k-points) on 16 vCPUs (Intel Xeon), summing to 9.1 min.", "r²SCAN+U search for the lowest filling of the orbitals, 2 runs (spin-polarised, light settings): 20 s (10 atoms, 16 k-points) and 2.0 min (20 atoms, 8 k-points) on 4 vCPUs (Intel Xeon).", "r²SCAN+U relaxation, 2 runs (spin-polarised): 1.7 min (10 atoms, 5×5×5 k-mesh, 14 steps) and 6.0 min (20 atoms, 36 k-points, 10 steps) on 16 vCPUs.", "r²SCAN+U single point with band energies, 4 runs (20 atoms, spin-polarised): from 32 s (24 k-points, bands at 13 k-points) to 4.1 min (150 k-points, bands at 131 k-points) on 16 vCPUs (Intel Xeon), summing to 11 min.", "r²SCAN+U+SOC single point with band energies (20 atoms, 24 k-points, bands at 13 k-points): 2.8 min on 16 vCPUs (AMD EPYC).", "Together these used 11 vCPU-hours."]}}